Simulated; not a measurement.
{"formula": "Li3Tm3ZrS8", "space_group": "R-3m", "property": "relaxed structure and formation energy", "method": {"name": "r²SCAN", "program": "our DFT code", "known_error": "On compounds of trivalent lanthanides with 4f in the core in our tests, it missed measured volumes by 1.5% and five formation enthalpies by 0.1 eV per atom on average. Its competing phases and elements may have used any of our builds. Put on one zero, their energies agreed within 0.13 meV per atom in nine of ten, but about one magnetic run in fifty ended in another state."}, "notes": ["A learned potential took the relaxation's first steps, and DFT finished it. No distortion of lower symmetry was looked for, except any that an order of spins or orbitals brings, so the crystal may be unstable against one.", "The hull is built from a list of measured and predicted phases of these elements, in the same method. Most of those were relaxed by a learned potential and then loosely by DFT, which in a few left the potential's cell as it was.", "A label such as S1 counts that element's sites, in the structure's order.", "Our list of phases has no other structure of this formula, so none was compared.", "Tm is calculated as trivalent, with its 4f electrons held in the core, so their moment and levels are left out. Its PAW file is pslibrary's, regenerated with an added f projector that was set by agreement with VASP.", "Holding 4f in the core leaves false steps in formation energy from one lanthanide to the next. The energy above the hull mostly cancels these steps. A frozen 4f shell overstates the lanthanides' contraction. In our r²SCAN tests against measured cells, insulators' volumes were typically 2% too large with Pr or Nd and 1 to 2% too small with Dy to Tm, against 0.5% too large with Y, La or Lu. Tm's empty 4f level may really lie below the conduction band, and narrow the gap.", "The gap in r²SCAN is typically 20 to 30% too narrow, by our tests."], "structure": {"cell": {"a": 7.653, "c": 18.418}, "sites": [["Li", "9d", 0.5, 0, 0.5], ["Tm", "9e", 0.5, 0, 0], ["Zr", "3a", 0, 0, 0], ["S", "6c", 0, 0, 0.251], ["S", "18h", 0.1602, 0.8398, 0.0798]], "relaxed_in": "r²SCAN", "before_relaxation": {"source": "a calculated one from the Alexandria database", "space_group": "R-3m", "cell": {"a": 7.675, "c": 18.483}, "sites": [["Li", "9d", 0.5, 0, 0.5], ["Tm", "9e", 0.5, 0, 0], ["Zr", "3a", 0, 0, 0], ["S", "6c", 0, 0, 0.2506], ["S", "18h", 0.1602, 0.8398, 0.0801]]}}, "values": {"formation_energy_eV_per_atom": -2.073, "energy_above_hull_meV_per_atom": 1, "band_gap_eV": 1.97, "gap_is_direct": false, "least_direct_gap_eV": 2.0, "density_g_per_cm3": 4.67, "volume_Å3_per_atom": 20.76, "magnetic_order_without_4f_moments": "none", "dimensions_of_bonding": 3, "is_polar": false, "nearest_neighbours_Å": {"Zr–S": 2.58, "Tm–S": 2.68, "Li–S": 2.69}, "neighbours": {"Li": "6 S (4 at 2.69 and 2 at 2.70 Å) [LiS₆ octahedron, angles 86 to 94°]", "Tm": "6 S (2 at 2.68 and 4 at 2.69 Å) [TmS₆ octahedron, angles 85 to 95°]", "Zr": "6 S at 2.58 Å [ZrS₆ octahedron]", "S1": "3 Tm at 2.68 Å and 3 Li at 2.70 Å", "S2": "1 Zr at 2.58 Å, 2 Tm at 2.69 Å and 2 Li at 2.69 Å"}, "shortest_distances_of_other_pairs_Å": {"Li–Tm": 3.78, "Li–Zr": 3.78, "Li–Li": 3.83, "Tm–Tm": 3.83, "Tm–Zr": 3.83}, "lowest_mixture_of_other_formulas": [{"formula": "LiTmS2", "space_group": "R-3m", "share_of_atoms": 0.533, "formation_energy_eV_per_atom": -2.141, "structure_is_by_analogy": true}, {"formula": "LiTmZrS4", "space_group": "Imma", "share_of_atoms": 0.467, "formation_energy_eV_per_atom": -1.998, "structure_is_from": "Alexandria"}], "energy_above_that_mixture_meV_per_atom": 1}, "notes_on_the_results": {"notes": ["Through its 6 S, Li shares edges with 4 Li, 4 Tm and 2 Zr, and corners with 6 Tm. Through its 6 S, Tm shares edges with 4 Li, 4 Tm and 2 Zr, and corners with 6 Li. Through its 6 S, Zr shares edges with 6 Li and 6 Tm.", "The formation energy is relative to bcc Li, hcp Tm (taken without spin, though weak 5d moments would lower that metal by about 25 meV per atom in r²SCAN with 4f frozen), ω-Zr (lower in r²SCAN than its usual form) and orthorhombic S₈.", "No moments survive from a start with parallel spins.", "The band gap is indirect, from a point near k = (0.12, 0.09, 0.05) to Γ. At their nearest, the two edges' k-points lie 0.18 Å⁻¹ apart. The least direct gap lies at Γ. Here k is in the reciprocal axes of the conventional cell."]}, "run_times": {"relaxation_and_ground_state": ["The learned potential PET-OMat, first guess at the structure, which DFT may not use (15 atoms): 10 s on 4 vCPUs (AMD EPYC).", "Our DFT code, r²SCAN single point, 2 runs (15 atoms): 19 s (5×5×5 k-mesh) and 21 s (3×3×3 k-mesh, spin-polarised) on 4 vCPUs (Intel Xeon).", "Our DFT code, r²SCAN relaxation (15 atoms, 3×3×3 k-mesh, 6 steps): 10 s on 4 vCPUs (Intel Xeon).", "Our DFT code, r²SCAN single point with band energies, 3 runs (15 atoms, 3×3×3 k-mesh): from 10 s (bands at 15 k-points) to 26 s (bands at 33 k-points) on 4 vCPUs (Intel Xeon), summing to 48 s.", "Together these used 7.2 vCPU-minutes."]}}